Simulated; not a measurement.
{"formula": "Y5Se5S2", "space_group": "C2/m", "property": "Bader charges", "method": {"name": "r²SCAN+rVV10, with Bader's analysis of the density", "program": "our DFT code", "known_error": "In our tests on over 100 crystals, our DFT code's and VASP's mean charges of an element differed by 0.01 e in the median, and by about 0.3 e at most, in perchlorates, where our DFT code's match a calculation with all the electrons."}, "notes": ["Sites are numbered by element in the order of the structure's list, and are given only where an element's atoms differ by 0.05 e or more.", "A Bader charge is not an oxidation state: in a salt it's usually smaller, and in an alloy it also counts how the atoms share the space.", "Our own script averages the atoms' charges, and gives any maximum of the density on a bond between two like atoms of a non-metal or metalloid to those atoms.", "Electrons between the atoms, as in an electride, count as an atom's unless the density has a maximum there."], "values": {"mean_charges_e": {"Y": 1.93, "Se": -1.38, "S": -1.39}, "charges_of_unlike_sites_e": {"Y1": 1.93, "Y2": 1.9, "Y3": 1.97}, "mean_basin_volumes_Å3": {"Y": 15.2, "Se": 32.2, "S": 29.9}}, "structure": {"cell": {"a": 13.186, "b": 3.935, "c": 11.872, "beta": 105.42}, "sites": [["Y", "2a", 0, 0, 0], ["Y", "4i", 0.1103, 0, 0.4145], ["Y", "4i", 0.3098, 0, 0.1919], ["Se", "2d", 0, 0.5, 0.5], ["Se", "4i", 0.2561, 0, 0.6476], ["Se", "4i", 0.3389, 0, 0.9478], ["S", "4i", 0.0402, 0, 0.7882]], "relaxed_in": "r²SCAN+rVV10", "starting_structure": "a calculated one from the Alexandria database"}, "ground_state": {"method": "r²SCAN+rVV10", "program": "our DFT code", "energy_above_hull_meV_per_atom": 0, "magnetic_order": "none"}, "run_times": {"this_property": ["Our DFT code, r²SCAN+rVV10 single point with Bader charges (12 atoms, 400 k-points): 24 s on 16 vCPUs (AMD EPYC)."]}}